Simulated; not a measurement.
{"formula": "Ti6FeCo", "space_group": "I4/mmm", "property": "orbital make-up of the electronic states", "method": {"name": "r²SCAN, with Löwdin's projections of the states", "program": "our DFT code", "known_error": "In our tests on 61 crystals, our DFT code and VASP agreed within 0.05 eV on a centre and 1 point on a share nine times in ten, but another choice of orbitals often changes a share by 10 to 60% of itself, and typically moves a centre by 0.1 eV, or by 0.3 for an early metal's d and 0.7 for a metal's p."}, "notes": ["Our DFT code projects the states on free atoms' orbitals, made orthogonal by Löwdin's method, and our own script averages over energy, so counts and shares are approximate.", "A shell's centre is the mean energy of the middle 80% of its filled states, over all its element's atoms, and its marks are the means around their 10% and 90% points. Its count includes its share of the bonds, so a formally empty shell has one too.", "Energies are from the Fermi level, and states are counted down to −12 eV, or −17 for Ti 3d. A shell may have gaps between its marks, so its centre is a mean and needn't be a level. Weight in a distant band can pull a mark far out, and the centre too.", "Densities of states are of both spins, and are converged to about 5%, except beside narrow peaks and in dips. Those at the Fermi level are averaged over about 0.1 eV, so beside a steep edge they take in its tail.", "The rest of the states lies in shells that aren't named, such as most elements' outer s, or in no orbital, as between the atoms. Most metals' empty p shells aren't projected on, so their neighbours' counts and shares take in part of that weight.", "The remaining notes are on the crystal's structure and ground state.", "r²SCAN puts the magnetic metals Cr, Fe and Co too low in energy beside many of their compounds, so one that has been made can seem unstable, most of all where that element is among its competing phases.", "r²SCAN can give a metal moments that are too large, or that the real one lacks, and can choose the wrong order."], "structure": {"cell": {"a": 4.25, "c": 13.468}, "sites": [["Ti", "4e", 0, 0, 0.249], ["Ti", "8g", 0, 0.5, 0.1086], ["Fe", "2a", 0, 0, 0], ["Co", "2b", 0, 0, 0.5]], "relaxed_in": "r²SCAN", "starting_structure": "a calculated one from the Alexandria database"}, "values": {"filled_shells": {"Ti 3d": {"electrons_per_atom": 3.0, "centre_eV": -1.42, "lower_mark_eV": -3.1, "upper_mark_eV": -0.3}, "Fe 3d": {"electrons_per_atom": 7.0, "centre_eV": -1.88, "lower_mark_eV": -3.2, "upper_mark_eV": -0.7}, "Co 3d": {"electrons_per_atom": 7.8, "centre_eV": -2.52, "lower_mark_eV": -3.7, "upper_mark_eV": -1.2}}, "states_at_the_fermi_level_per_eV_per_atom": 1.02, "mean_states_per_eV_per_atom_in_ranges_from_the_fermi_level": {"−1.5 to 0 eV": 1.28, "−0.3 to 0 eV": 1.04, "0 to 0.3 eV": 1.01, "0 to 1.5 eV": 1.14}, "shares_at_the_fermi_level_percent": {"Ti 3d": 77, "Fe 3d": 5, "Co 3d": 4, "the rest": 15}, "states_at_the_fermi_level_per_eV_per_atom_of_its_element": {"Ti 3d": 1.04, "Fe 3d": 0.37, "Co 3d": 0.3}}, "ground_state": {"method": "r²SCAN", "program": "our DFT code", "energy_above_hull_meV_per_atom": 48, "magnetic_order": "ferrimagnetic"}, "notes_on_the_results": {"notes": ["Within 1.5 eV of the Fermi level the density of states, per eV and atom and averaged over about 0.1 eV, is highest (1.83) at the upper end of that range. Within 1.5 eV of the Fermi level it is lowest (0.85) at +0.30 eV."]}, "run_times": {"this_property": ["Our DFT code, r²SCAN single point with density of states (8 atoms, 9×9×9 k-mesh, 16×16×16 k-mesh for the density of states, spin-polarised): 37 s on 16 vCPUs (AMD EPYC)."]}}